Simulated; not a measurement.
{"formula": "RaSr2Sb2", "space_group": "P-3m1", "property": "relaxed structure and formation energy", "method": {"name": "r²SCAN+rVV10", "program": "dft", "known_error": "On compounds with a large volume per atom in our tests, it missed measured formation enthalpies by 0.06 eV per atom and volumes by 1.7% on average."}, "notes": ["A learned potential took the relaxation's first steps, and DFT finished it. No distortion of lower symmetry was looked for, except any that an order of spins or orbitals brings, so the crystal may be unstable against one.", "The values with spin–orbit coupling rest on a further run, with no atom moved. All the others leave it out.", "The hull is built from a list of measured and predicted phases of these elements, in the same method. Most of those were relaxed by a learned potential and then loosely by DFT, which in a few left the potential's cell as it was.", "The formation energy is relative to bcc Ra, fcc Sr (ferromagnetic in r²SCAN+rVV10, unlike the real metal; the moments lower that metal by about 8 meV per Sr atom) and rhombohedral Sb.", "Our list of phases has no other structure of this formula, so none was compared.", "Nearly all the compounds of Ra from which the hull is built are copies of like elements' compounds, so a missing competing phase is likelier than usual.", "Radium has no stable isotope, so this crystal is radioactive.", "The gap in r²SCAN+rVV10 is typically 20 to 30% too narrow, by our tests."], "structure": {"cell": {"a": 5.447, "c": 8.529}, "sites": [["Ra", "1a", 0, 0, 0], ["Sr", "2d", "1/3", "2/3", 0.3556], ["Sb", "2d", "1/3", "2/3", 0.7557]], "relaxed_in": "r²SCAN+rVV10", "before_relaxation": {"source": "a guess, made by putting other elements into another crystal's structure, with its cell estimated from like compounds, by learned potentials and a fit to DFT's volumes", "space_group": "P-3m1", "cell": {"a": 5.493, "c": 8.469}, "sites": [["Ra", "1a", 0, 0, 0], ["Sr", "2d", "1/3", "2/3", 0.3516], ["Sb", "2d", "1/3", "2/3", 0.7526]]}}, "values": {"formation_energy_eV_per_atom": -1.225, "energy_above_hull_meV_per_atom": 0, "cohesive_energy_eV_per_atom": 3.46, "band_gap_eV": 1.59, "gap_is_direct": false, "least_direct_gap_eV": 1.72, "density_g_per_cm3": 4.89, "volume_Å3_per_atom": 43.83, "magnetic_order": "none", "formation_energy_with_spin_orbit_eV_per_atom": -1.226, "band_gap_with_spin_orbit_eV": 1.51, "least_direct_gap_with_spin_orbit_eV": 1.69, "dimensions_of_bonding": 3, "is_polar": false, "nearest_neighbours_Å": {"Sr–Sb": 3.29, "Ra–Sb": 3.77}, "neighbours": {"Ra": "6 Sb at 3.77 Å and 6 Sr at 4.37 Å", "Sr": "4 Sb (3 at 3.29 and 1 at 3.41 Å), 3 Sr at 3.99 Å and 3 Ra at 4.37 Å", "Sb": "4 Sr (3 at 3.29 and 1 at 3.41 Å) and 3 Ra at 3.77 Å"}, "lowest_mixture_of_other_formulas": [{"formula": "Sr3Sb2", "space_group": "Pnma", "share_of_atoms": 0.667, "formation_energy_eV_per_atom": -1.257, "structure_is_by_analogy": true}, {"formula": "Ra3Sb2", "space_group": "I-42d", "share_of_atoms": 0.333, "formation_energy_eV_per_atom": -1.151, "structure_is_by_analogy": true}], "energy_above_that_mixture_meV_per_atom": -3}, "notes_on_the_results": {"notes": ["The relaxed crystal is itself among the listed phases, one built by analogy with a form of BaMg₂Sb₂.", "No moments survive from a start with parallel spins.", "The band gap is indirect, from Γ to M. The least direct gap lies at M."]}, "run_times": {"relaxation_and_ground_state": ["The learned potential PET-MAD, first guess at the structure, which DFT may not use (5 atoms): 10 s on 4 vCPUs (Intel Xeon).", "r²SCAN+rVV10 single point, 2 runs (5 atoms): 13 s (36 k-points) and 27 s (48 k-points, spin-polarised) on 4 vCPUs (Intel Xeon).", "r²SCAN+rVV10 relaxation (5 atoms, 48 k-points, 9 steps): 83 s on 4 vCPUs (Intel Xeon).", "r²SCAN+rVV10 relaxation (5 atoms, 240 k-points, 3 steps): 14 s on 16 vCPUs (Intel Xeon).", "r²SCAN+rVV10 single point with band energies, 2 runs (5 atoms, 75 k-points): 17 s (bands at 10 k-points) and 32 s (bands at 38 k-points) on 4 vCPUs (Intel Xeon).", "r²SCAN+rVV10+SOC single point with band energies (5 atoms, 36 k-points, bands at 9 k-points): 87 s on 4 vCPUs (Intel Xeon).", "Together these used 22 vCPU-minutes."]}}